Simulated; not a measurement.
{"formula": "Ti9ZnGa2", "space_group": "P4/mmm", "property": "a calculation that gave no result", "of": {"calculation": "magnetocrystalline anisotropy", "settings": {"functional": "r2SCAN", "self-consistent": false}}, "method": {"name": "magnetocrystalline anisotropy, for the crystal as relaxed in r²SCAN", "program": "dft"}, "notes": ["The remaining notes are on the crystal's structure and ground state.", "r²SCAN can give a metal moments that are too large, or that the real one lacks, and can choose the wrong order."], "structure": {"cell": {"a": 4.027, "c": 11.965}, "sites": [["Ti", "1a", 0, 0, 0], ["Ti", "2e", 0, 0.5, 0.5], ["Ti", "2g", 0, 0, 0.3327], ["Ti", "4i", 0, 0.5, 0.167], ["Zn", "1c", 0.5, 0.5, 0], ["Ga", "2h", 0.5, 0.5, 0.3325]], "relaxed_in": "r²SCAN", "starting_structure": "a calculated one from the Alexandria database"}, "ground_state": {"method": "r²SCAN", "program": "dft", "energy_above_hull_meV_per_atom": 10, "magnetic_order": "antiferromagnetic"}, "notes_on_the_results": {"notes": ["The anisotropy is not settled, since the spins' response to spin–orbit coupling could not be solved."]}, "run_times": {"this_calculation": ["r²SCAN single point with force-theorem magnetic anisotropy, stopped by an error (24 atoms, 98 k-points, spin-polarised): 84 s on 16 vCPUs (AMD EPYC)."]}}